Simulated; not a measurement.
{"formula": "AuSnF6", "space_group": "P-1", "property": "infrared spectrum", "method": {"name": "r²SCAN+rVV10, from the harmonic vibrations at Γ and the Born charges, with those charges from Berry phases, and with the electronic permittivity in HSE06", "program": "dft", "known_error": "In our tests of r²SCAN on 200 measured infrared and Raman lines of 41 crystals, half of the frequencies were within 1.6% and nine in ten within 7%, soft ones worst, but no intensity was compared with a measurement; none of those tests was on a magnet."}, "notes": ["In our tests HSE06's electronic permittivity was 5% below the measured one in MnO, and 7 to 25% below PBEsol+U's in four oxides.", "By symmetry, the optical modes are 9Ag, seen in Raman spectra alone; and 12Au, seen in infrared spectra alone.", "Only a few kinds of bond are examined in naming a mode's motion, so it may also stretch others.", "The lines are at their harmonic, transverse frequencies. Stability away from Γ wasn't calculated. Intensities are areas, averaged over directions and for a mole of the formula as it's written. A relative one has the largest as 100, and is null where symmetry forbids the line. Only the main shares of the kinetic energy are given.", "The values leave out spin–orbit coupling.", "The remaining notes are on the crystal's structure and ground state.", "Without a U, the gap in r²SCAN+rVV10 of a compound with moments on an open d shell can be several times too narrow.", "With spin–orbit coupling a gap in r²SCAN+rVV10 is usually too narrow, so it needn't be nearer the real one than the gap without.", "r²SCAN+rVV10 can choose the wrong magnetic order, or give one to a crystal that really has none."], "caution": "Some of these results are doubtful; see the notes after them.", "values": {"infrared_active_lines": 12, "strongest_line_cm-1": 521, "its_intensity_km_per_mol": 554, "total_intensity_km_per_mol": 1915, "highest_polar_longitudinal_frequency_cm-1": 661, "lines": [{"frequency_cm-1": 80, "symmetry": "Ag", "relative_intensity": null, "raman_active": true, "kinetic_energy": "F 100%"}, {"frequency_cm-1": 87, "symmetry": "Au", "relative_intensity": 4, "raman_active": false, "kinetic_energy": "Au 45%, F 35%, Sn 20%"}, {"frequency_cm-1": 114, "symmetry": "Au", "relative_intensity": 7, "raman_active": false, "kinetic_energy": "F 51%, Au 28%, Sn 20%"}, {"frequency_cm-1": 126, "symmetry": "Au", "relative_intensity": 6, "raman_active": false, "kinetic_energy": "F 51%, Au 37%"}, {"frequency_cm-1": 126, "symmetry": "Ag", "relative_intensity": null, "raman_active": true, "kinetic_energy": "F 100%"}, {"frequency_cm-1": 153, "symmetry": "Au", "relative_intensity": 4, "raman_active": false, "kinetic_energy": "F 78%"}, {"frequency_cm-1": 165, "symmetry": "Au", "relative_intensity": 4, "raman_active": false, "kinetic_energy": "F 80%, Sn 17%"}, {"frequency_cm-1": 179, "symmetry": "Ag", "relative_intensity": null, "raman_active": true, "kinetic_energy": "F 100%"}, {"frequency_cm-1": 202, "symmetry": "Au", "relative_intensity": 29, "raman_active": false, "kinetic_energy": "F 70%, Sn 29%"}, {"frequency_cm-1": 213, "symmetry": "Au", "relative_intensity": 23, "raman_active": false, "kinetic_energy": "F 62%, Sn 34%"}, {"frequency_cm-1": 236, "symmetry": "Ag", "relative_intensity": null, "raman_active": true, "kinetic_energy": "F 100%"}, {"frequency_cm-1": 249, "symmetry": "Ag", "relative_intensity": null, "raman_active": true, "kinetic_energy": "F 100%"}, {"frequency_cm-1": 303, "symmetry": "Au", "relative_intensity": 12, "raman_active": false, "kinetic_energy": "F 61%, Sn 24%, Au 16%"}, {"frequency_cm-1": 305, "symmetry": "Ag", "relative_intensity": null, "raman_active": true, "kinetic_energy": "F 100%"}, {"frequency_cm-1": 355, "symmetry": "Au", "relative_intensity": 22, "raman_active": false, "kinetic_energy": "F 78%"}, {"frequency_cm-1": 402, "symmetry": "Ag", "relative_intensity": null, "raman_active": true, "kinetic_energy": "F 100%", "motion": "stretches Sn–F"}, {"frequency_cm-1": 495, "symmetry": "Ag", "relative_intensity": null, "raman_active": true, "kinetic_energy": "F 100%", "motion": "stretches Sn–F"}, {"frequency_cm-1": 497, "symmetry": "Au", "relative_intensity": 85, "raman_active": false, "kinetic_energy": "F 87%", "motion": "stretches Sn–F"}, {"frequency_cm-1": 521, "symmetry": "Au", "relative_intensity": 100, "raman_active": false, "kinetic_energy": "F 90%", "motion": "stretches Sn–F"}, {"frequency_cm-1": 595, "symmetry": "Ag", "relative_intensity": null, "raman_active": true, "kinetic_energy": "F 100%", "motion": "stretches Sn–F"}, {"frequency_cm-1": 616, "symmetry": "Au", "relative_intensity": 50, "raman_active": false, "kinetic_energy": "F 78%, Sn 22%", "motion": "stretches Sn–F"}]}, "structure": {"cell": {"a": 5.107, "b": 4.966, "c": 5.602, "alpha": 69.22, "beta": 86.57, "gamma": 60.28}, "sites": [["Au", "1a", 0, 0, 0], ["Sn", "1f", 0.5, 0, 0.5], ["F", "2i", 0.1342, 0.129, 0.2741], ["F", "2i", 0.2233, 0.2114, 0.7306], ["F", "2i", 0.4745, 0.4145, 0.285]], "relaxed_in": "r²SCAN+rVV10", "starting_structure": "a calculated one from the Alexandria database"}, "ground_state": {"method": "r²SCAN+rVV10", "program": "dft", "energy_above_hull_meV_per_atom": 29, "magnetic_order": "antiferromagnetic"}, "notes_on_the_results": {"notes": ["The second strongest line, at 497 cm⁻¹, is 85% as strong as the strongest, so a small error could make them change places.", "The Born charges, as means over directions and each element's atoms, are 2.36 for Au, 4.10 for Sn and −1.08 for F. A line's dipole needn't follow from the mean Born charges, since their principal values run from 1.60 to 2.83 for Au and from −2.20 to −0.56 for F."]}, "run_times": {"this_property": ["r²SCAN+rVV10 finite-difference Γ-point phonons with their ground state (16 atoms, 72 k-points, spin-polarised): 8.7 min on 16 vCPUs (Intel Xeon).", "r²SCAN+rVV10 single point with Berry-phase polarisation, 25 runs (16 atoms, 120 k-points, spin-polarised): 8 to 38 s each on 16 vCPUs, summing to 11 min.", "HSE06 single point (16 atoms, 24 k-points, spin-polarised): 31 s on 16 vCPUs (Intel Xeon).", "HSE06 DFPT permittivity and Born charges with their ground state (16 atoms, 24 k-points, further k-points of its own for the field's response, spin-polarised): 3.6 min on 32 vCPUs (Intel Xeon).", "Together these used 7.3 vCPU-hours."]}}